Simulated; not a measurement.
{"formula": "Mg2FeIr5B2", "space_group": "P4/mbm", "property": "altermagnetism and spin splitting", "method": {"name": "r²SCAN", "program": "dft", "known_error": "Its classing of a given order agreed with a second analysis for all 137 antiferromagnets in our tests, so it is as sure as the calculated order and structure."}, "notes": ["The values leave out spin–orbit coupling.", "The remaining notes are on the crystal's structure and ground state.", "r²SCAN can give a metal moments that are too large, or that the real one lacks, and can choose the wrong order."], "structure": {"cell": {"a": 9.375, "c": 2.919}, "sites": [["Mg", "4g", 0.1766, 0.6766, 0], ["Fe", "2a", 0, 0, 0], ["Ir", "2c", 0, 0.5, 0.5], ["Ir", "8j", 0.0711, 0.2141, 0.5], ["B", "4g", 0.3742, 0.8742, 0]], "relaxed_in": "r²SCAN", "starting_structure": "a calculated one from the Materials Project"}, "values": {"is_altermagnet": false, "largest_spin_moment_within_a_sphere_μB": 3.26, "best_other_order_less_best_altermagnet_meV_per_magnetic_atom": -19}, "ground_state": {"method": "r²SCAN", "program": "dft", "energy_above_hull_meV_per_atom": 0, "magnetic_order": "antiferromagnetic"}, "notes_on_the_results": {"notes": ["In the calculated order, spins are parallel out to 5.84 Å, and opposed in half of the Fe–Fe pairs at 6.63 Å and in half at 7.24 Å. The real crystal's pattern can be another.", "It isn't an altermagnet, since a translation takes one spin's atoms to the other's, which makes the two spins' bands the same at every k-point. Of the orders that were searched, the best altermagnet lies 19 meV per Fe higher. That compares the best order of each sort on the structure and k-points of the search's rougher runs, and so leaves out what each gains by relaxing."]}}